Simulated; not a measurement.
{"formula": "Li3Cr2O5", "space_group": "P-1", "property": "magnetic ground state among collinear orders", "method": {"name": "r²SCAN+U (U = 1 eV on Cr)", "program": "dft", "known_error": "On oxides and halides with a U in our tests, it told rightly whether a magnet has a net moment or is an antiferromagnet in 158 of 184, missed measured ordered moments by 0.3 μB on average, and gave an order to 10 of 11 that really have none. Its competing phases and elements may have used any of our builds. Put on one zero, their energies agreed within 0.13 meV per atom in nine of ten, but about one magnetic run in fifty ended in another state."}, "notes": ["The moments are spins alone, and a site's is that within a sphere whose radius is about 0.4 of its atom's shortest bond.", "A label such as Cr1 counts that element's sites, in the structure's order.", "In our tests on oxides, the gap in r²SCAN with a U missed measured ones by 0.5 eV on average, and was about as often too wide as too narrow."], "caution": "Some of these results are doubtful; see the notes after them.", "structure": {"cell": {"a": 4.979, "b": 5.036, "c": 7.662, "alpha": 70.43, "beta": 70.66, "gamma": 79.88}, "sites": [["Li", "1a", 0, 0, 0], ["Li", "1h", 0.5, 0.5, 0.5], ["Li", "2i", 0.1099, 0.5047, 0.2919], ["Li", "2i", 0.2813, 0.4964, 0.9045], ["Cr", "2i", 0.1947, 0.9994, 0.6033], ["Cr", "2i", 0.4118, 0.0047, 0.193], ["O", "2i", 0.0632, 0.2308, 0.1635], ["O", "2i", 0.1572, 0.7757, 0.4386], ["O", "2i", 0.2731, 0.2216, 0.7436], ["O", "2i", 0.3752, 0.7737, 0.042], ["O", "2i", 0.4533, 0.2263, 0.3518]], "relaxed_in": "r²SCAN+U (U = 1 eV on Cr)", "starting_structure": "a guess, made by putting other elements into another crystal's structure, and relaxing or resizing it with learned potentials"}, "values": {"magnetic_order": "antiferromagnetic", "kind_of_order_is_decided_in_this_method": true, "net_moment_μB_per_formula_unit": 0.0, "site_moments_μB": {"Cr1": [2.33, -2.33], "Cr2": [1.76, -1.76], "O3": [0.06, -0.06], "O5": [0.03, -0.03]}, "list_of_orders_from_another_structure_or_filling": [{"order": "spins opposed in none of the Cr2–Cr2 pairs at 2.80 Å, none of the Cr1–Cr2 pairs at 2.87 Å, half of the Cr1–Cr1 pairs at 2.92 Å, none of the Cr1–Cr2 pairs at 4.97 Å and all at 5.00 Å", "energy_meV_per_magnetic_atom": -6.2}, {"order": "spins opposed in none of the Cr2–Cr2 pairs at 2.80 Å, none of the Cr1–Cr2 pairs at 2.87 Å, half of the Cr1–Cr1 pairs at 2.92 Å, none of the Cr1–Cr2 pairs at 4.97 Å and none at 5.00 Å", "energy_meV_per_magnetic_atom": -5.4}, {"order": "spins opposed in none of the Cr2–Cr2 pairs at 2.80 Å, none of the Cr1–Cr2 pairs at 2.87 Å, all of the Cr1–Cr1 pairs at 2.92 Å, none of the Cr1–Cr2 pairs at 4.97 Å and none at 5.00 Å", "energy_meV_per_magnetic_atom": -3.5}, {"order": "spins opposed in all of the Cr2–Cr2 pairs at 2.80 Å, none of the Cr1–Cr2 pairs at 2.87 Å, half of the Cr1–Cr1 pairs at 2.92 Å, all of the Cr1–Cr2 pairs at 4.97 Å and all at 5.00 Å", "energy_meV_per_magnetic_atom": -2.5}, {"order": "parallel spins", "energy_meV_per_magnetic_atom": 0}, {"order": "an order that has the ground state's share of opposed spins among its nearest pairs (spins opposed in none of the Cr2–Cr2 pairs at 2.80 Å, all of the Cr1–Cr2 pairs at 2.87 Å, half of the Cr1–Cr1 pairs at 2.92 Å, all of the Cr1–Cr2 pairs at 4.97 Å and none at 5.00 Å)", "energy_meV_per_magnetic_atom": 23}]}, "ground_state": {"method": "r²SCAN+U", "program": "dft", "energy_above_hull_meV_per_atom": 17}, "notes_on_the_results": {"notes": ["By their coarse meshes of k-points, the list's energies can be several meV off.", "The runs in the list of orders may have had another structure, spin state or filling of the orbitals than the ground state, so their energies needn't measure the coupling of its spins.", "Spins are parallel out to 2.81 Å, and opposed in all of the Cr1–Cr1 pairs at 2.88 Å and in all of the Cr1–Cr2 pairs at 2.90 Å.", "This is the lowest state found from 40 collinear starts and from another calculation's result. The list's distances and energies, per Cr, are from rougher runs with fewer k-points, on the structure to which parallel spins first relaxed. With the two compared states relaxed and with the full k-points, this state lies 11.1 meV per Cr below parallel spins. The two may differ in their structure, moments or orbitals as well as their order, so that needn't be a coupling of the spins, and the lead may be smaller. The list leaves out further states.", "Parallel spins end 3.9 meV per Cr lower from a later start than from an earlier one, which may come from another structure, other moments or another filling of the orbitals.", "The electrons with a U may settle in several states, and this is the lowest that a search found in this cell.", "The search for the ground state also went on from the structure and moments of another calculation of this crystal, which had ended lower than its usual starts, and whose times aren't counted here. That calculation began from its own structure, in space group P-1, which may have been a measured one."]}}